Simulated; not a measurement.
{"formula": "Y2Ti2O7", "space_group": "Fd-3m", "property": "the optical frequencies, with the atoms that move in each", "method": {"name": "lattice dynamics at Γ, starting from the crystal as relaxed in HSE06", "program": "our DFT code", "run_in": "HSE06", "as_run": ["Our DFT code calculated the vibrations at Γ by perturbation theory in HSE06, for the relaxed crystal. The force constants come from a coarser k-mesh than usual, and are corrected by the change that r²SCAN shows between the two."], "in_general": "The harmonic frequencies at the zone centre of the primitive cell are calculated in the ground state's own method and magnetic order, for a metal or an insulator. They leave out the longitudinal shift, anharmonicity and the rest of the zone, so they can't show that a crystal is stable. Against 15 or more crystals' measurements, r²SCAN's and HSE06's highest frequency was typically 2 or 3% off, more if soft. Our DFT code gives the force constants, or VASP the forces on displaced atoms, from which our own scripts take them. The scripts impose the crystal's symmetry and the acoustic sum rule, and find the modes."}, "notes": ["Our DFT code calculated the vibrations at Γ by perturbation theory in HSE06, for the relaxed crystal. The force constants come from a coarser k-mesh than usual, and are corrected by the change that r²SCAN shows between the two."], "structure": {"origin_choice": 2, "cell": {"a": 10.065}, "sites": [["Y", "16c", 0, 0, 0], ["Ti", "16d", 0.5, 0.5, 0.5], ["O", "8a", 0.125, 0.125, 0.125], ["O", "48f", 0.4207, 0.125, 0.125]], "relaxed_in": "HSE06", "starting_structure": "a measured one from the Crystallography Open Database"}, "values": {"lowest_optical_vibration_at_Γ_in_cm⁻¹": 32, "highest_vibration_at_Γ_without_the_longitudinal_shift_in_cm⁻¹": 801}, "notes_on_the_results": {"notes": ["Optical vibrations at Γ in cm⁻¹, each with the element that has the largest share of its kinetic energy: 32 (×3, 89% Y), 66 (×3, 89% Ti), 79 (×3, 75% Ti), 91 (×2, 93% Y), 128 (×3, 53% Y), 187 (×2, 78% O), 192 (×3, 54% O), 259 (×3, 80% O), 265 (×3, 100% O), 297 (×3, 100% O), 298 (47% O), 308 (×3, 100% O), 326 (×2, 100% O), 369 (×3, 58% Ti), 403 (52% Y), 438 (52% Ti), 447 (×3, 86% O), 449 (×3, 100% O), 495 (×2, 73% Ti), 521 (100% O), 548 (×3, 100% O), 555 (×3, 68% O), 578 (×3, 100% O), 586 (×3, 100% O), 801 (×3, 100% O). In a polar crystal these are the transverse frequencies.", "Each element's frequency in cm⁻¹, if one of its atoms moved in every primitive cell, all in step, with the other atoms held, as a root mean square over sites and directions: Y 187, Ti 302 and O 451. The root mean square of all the frequencies at Γ, with the three acoustic ones as zero, is 390 cm⁻¹."]}, "run_times": {"this_calculation": ["Our DFT code, HSE06 DFPT Γ-point phonons with their ground state (22 atoms, 16 k-points): 5.4 min on 16 vCPUs (AMD EPYC).", "Our DFT code, r²SCAN DFPT Γ-point phonons with their ground state, 2 runs (22 atoms): 53 s (16 k-points) and 2.4 min (4×4×4 k-mesh) on 16 vCPUs (AMD EPYC).", "Together these used 2.3 vCPU-hours."]}}